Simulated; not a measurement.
{"formula": "Nb5GeB2", "space_group": "I4/mcm", "property": "electric field gradients and quadrupole couplings", "method": {"name": "r²SCAN", "program": "dft", "known_error": "In our tests on 74 crystals, 83 quadrupole couplings of various elements lay typically 10% from the measured ones, and within 25% four times in five, though small ones can be far off."}, "notes": ["The gradients are for atoms at rest. Vzz is the tensor's principal value of largest size. A coupling is the size of eQVzz/h, for the isotope's tabulated quadrupole moment Q (Stone, IAEA, INDC(NDS)-0833, 2021). A site's number counts its element's sites in the structure's order."], "caution": "Some of these results are doubtful; see the notes after them.", "structure": {"cell": {"a": 6.278, "c": 11.706}, "sites": [["Nb", "4c", 0, 0, 0], ["Nb", "16l", 0.1683, 0.6683, 0.1359], ["Ge", "4a", 0, 0, 0.25], ["B", "8h", 0.386, 0.886, 0]], "relaxed_in": "r²SCAN", "starting_structure": "a calculated one, made by putting other elements into a structure from the Materials Project or the Crystallography Open Database and relaxing it with the learned potential PET-OMat"}, "values": {"sites": {"Nb1": {"Vzz_1e21_V_per_m2": 8.33, "asymmetry": 0.0, "isotope": "93Nb", "quadrupole_coupling_size_MHz": 64.5, "highest_NQR_line_MHz": 10.7}, "Nb2": {"Vzz_1e21_V_per_m2": -5.1, "asymmetry": 0.3, "isotope": "93Nb", "quadrupole_coupling_size_MHz": 39.4, "highest_NQR_line_MHz": 6.53}, "Ge": {"Vzz_1e21_V_per_m2": 3.35, "asymmetry": 0.0, "isotope": "73Ge", "quadrupole_coupling_size_MHz": 15.9, "highest_NQR_line_MHz": 2.64}, "B": {"Vzz_1e21_V_per_m2": 0.66, "asymmetry": 0.2, "Vzz_axis": "at right angles to c (towards a neighbouring B)", "isotope": "11B", "quadrupole_coupling_size_MHz": 0.644, "highest_NQR_line_MHz": 0.324}}}, "ground_state": {"method": "r²SCAN", "program": "dft", "energy_above_hull_meV_per_atom": 0, "magnetic_order": "none"}, "notes_on_the_results": {"notes": ["By Löwdin's projections, B's p orbital along the axis of Vzz holds 0.79 electrons, and the two across it 0.93 each on average. These counts move charge from anions to cations, so they compare only between sites with like neighbours, and to about 0.03 electron. In our tests an imbalance of under 0.2 electron followed the gradient poorly.", "At Nb1, Nb2 and Ge, a coarser mesh of k-points may change the gradient by up to a quarter, or by 0.04 × 10²¹ V/m² where it is small."]}, "run_times": {"this_property": ["r²SCAN single point with electric field gradients (16 atoms, 800 k-points): 9 s on 16 vCPUs (AMD EPYC).", "r²SCAN single point with electric field gradients (16 atoms, 432 k-points): 21 s on 4 vCPUs (AMD EPYC).", "r²SCAN single point (16 atoms, 432 k-points): 54 s on 4 vCPUs (AMD EPYC).", "Together these used 7.4 vCPU-minutes."]}}